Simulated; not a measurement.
{"material": "amorphous Al₀.₇Zn₀.₃O₁.₃₅ on 4H-SiC", "family": "amorphous insulators on GaN and silicon carbide", "design": {"channel": "4H-SiC", "host": "Al", "guest": "Zn", "share": 0.3, "nitrogen": 0}, "what": "one cell of amorphous Al₀.₇Zn₀.₃O₁.₃₅", "formula": "Al38Zn16O73", "method": "Quenched from the melt with the learned potential PET-MAD, which also gave the vibrations, and relaxed with its cell in r²SCAN (our DFT code). The gap with vibrations is from one snapshot, so its difference from the gap at rest is noisy. A gap is at Γ. It passes over one filled level for every 20 anions, and up to as many empty ones that are spread over fewer than ten atoms. Our DFT code is version 0.2.0, and VASP is version 6.6.1, in our patched build r10. PET-MAD gives forces in two ways, as the gradient of its energy and by a quicker direct prediction, which needn't agree with it. This cell was quenched with the gradient, and the glasses in the method's own check against measurements with the direct forces. The optical permittivity is from r²SCAN in VASP.", "check_against_measurements": {"summary": "Barriers for holes were compared with 18 photoemission values from three groups, mostly of simple oxides on GaN. A change of insulator within one group's values was 0.63 eV off, against 1.03 eV for predicting no change, but among the metal oxides alone it was hardly better than predicting no change. Barriers for electrons failed the same check (1.6 eV off, no better than no change), and oxynitrides, the interface's own dipole and the other properties are unchecked.", "properties": {"barrier for holes": {"bar": "missed, with an error in a change of 0.63 eV, where 0.5 was allowed and predicting no change gives 1.03", "least_change_taken_as_resolved": "0.65 eV"}}, "failed": {"barrier for electrons": "an error in a change of 1.63 eV, against a bar of 0.50 and 1.60 for predicting no change"}}, "known_limit": "Against 12 measured cases on GaN and SiC, ten of this method's conduction edges were within about 0.8 eV, as often high as low. MgO's was about 3 eV too low, and that of an oxide of Al and Ti 1.5 eV too high. So a change in the barrier for electrons between insulators was no better than predicting none.", "caveats": ["By our own rule, a cell is partly crystallised if its cations' strongest Bragg peak is over half a perfect crystal's. Glassy ones have 0.15 to 0.4 of it, and some lie between.", "The hybrid's gaps of these glasses can miss those of real films by about 2 eV either way. Silica's is 9.9 eV against a measured 8.9 (Afanas'ev and Stesmans, 2000), and MgO's barriers on GaN are 2.3 eV for holes and 0.1 for electrons, against a measured 1.2 and 2.8 (Supardan and colleagues, 2019)."], "quench_ps": 13.8, "partly_crystallised": false, "density_g_cm3": 3.522, "optical_permittivity_zz": 2.875, "gap_ev": {"r2scan": 3.138, "hse06": 4.338, "dielectric_dependent_pbe0": 6.062, "dielectric_dependent_pbe0_with_vibrations": 5.96}, "cations": {"Al": {"anions_around": 4.395, "median_bond_angstrom": 1.79}, "Zn": {"anions_around": 3.688, "median_bond_angstrom": 1.951}}, "largest_force_left_ev_angstrom": 0.038, "structure_from_learned_potential": {"lattice_angstrom": [[11.537, 0.0, 0.0], [0.0, 11.537, 0.0], [0.0, 0.0, 11.537]], "sites_fractional": [["Al", 0.4623, 0.7626, 0.6391], ["O", 0.7019, 0.9216, 0.2705], ["O", 0.6534, 0.9199, 0.7661], ["Zn", 0.869, 0.4163, 0.1853], ["Al", 0.6253, 0.0207, 0.0278], ["Al", 0.9306, 0.6966, 0.5785], ["O", 0.5672, 0.3578, 0.0324], ["Al", 0.5256, 0.2102, 0.405], ["O", 0.1929, 0.529, 0.587], ["O", 0.8009, 0.7137, 0.5004], ["O", 0.6343, 0.1095, 0.1522], ["O", 0.9959, 0.0996, 0.9197], ["Al", 0.0116, 0.8076, 0.8303], ["O", 0.9159, 0.155, 0.5121], ["Al", 0.7918, 0.6146, 0.978], ["O", 0.6946, 0.1114, 0.6358], ["Al", 0.358, 0.0524, 0.9805], ["O", 0.1011, 0.4709, 0.7839], ["O", 0.3045, 0.6762, 0.3628], ["O", 0.0769, 0.8478, 0.99], ["O", 0.3116, 0.9527, 0.0945], ["Al", 0.2118, 0.6125, 0.719], ["Zn", 0.1004, 0.3803, 0.2637], ["O", 0.2962, 0.5541, 0.8313], ["O", 0.4366, 0.1287, 0.524], ["O", 0.2722, 0.375, 0.3964], ["O", 0.9915, 0.7053, 0.1593], ["O", 0.2449, 0.0626, 0.8901], ["Zn", 0.3856, 0.004, 0.231], ["Al", 0.1148, 0.0552, 0.8204], ["O", 0.7134, 0.4679, 0.6798], ["O", 0.4557, 0.7465, 0.7996], ["Zn", 0.2603, 0.217, 0.3247], ["Al", 0.1787, 0.8711, 0.1013], ["Al", 0.6429, 0.5853, 0.7516], ["O", 0.9599, 0.3194, 0.3244], ["Al", 0.2048, 0.4504, 0.9114], ["Al", 0.014, 0.572, 0.8748], ["O", 0.752, 0.4956, 0.0638], ["O", 0.072, 0.762, 0.5425], ["Al", 0.3805, 0.9876, 0.519], ["O", 0.7221, 0.3129, 0.8615], ["O", 0.1021, 0.9101, 0.7557], ["Al", 0.7621, 0.1798, 0.5172], ["Al", 0.6505, 0.8004, 0.1828], ["Al", 0.4485, 0.2408, 0.6332], ["O", 0.9277, 0.3296, 0.696], ["O", 0.5145, 0.2133, 0.7667], ["Al", 0.4312, 0.6117, 0.8634], ["O", 0.2323, 0.7274, 0.12], ["Al", 0.259, 0.2771, 0.052], ["O", 0.1861, 0.2667, 0.1816], ["Al", 0.2373, 0.3825, 0.5439], ["O", 0.8845, 0.8824, 0.8945], ["O", 0.6045, 0.6817, 0.6431], ["O", 0.5618, 0.3144, 0.2939], ["O", 0.9516, 0.5418, 0.5689], ["Zn", 0.1708, 0.9693, 0.3854], ["O", 0.0942, 0.1363, 0.7001], ["Al", 0.8153, 0.3948, 0.7717], ["O", 0.1227, 0.1295, 0.3796], ["Al", 0.1176, 0.6249, 0.1269], ["O", 0.3735, 0.921, 0.377], ["O", 0.2876, 0.7373, 0.6442], ["O", 0.4417, 0.5158, 0.2114], ["Al", 0.953, 0.9437, 0.2412], ["Al", 0.0358, 0.4423, 0.648], ["O", 0.416, 0.1501, 0.3009], ["Al", 0.9781, 0.1742, 0.3706], ["Al", 0.46, 0.4678, 0.0677], ["O", 0.1081, 0.5406, 0.997], ["O", 0.0989, 0.6827, 0.7943], ["Zn", 0.9975, 0.2553, 0.9808], ["O", 0.1071, 0.9279, 0.2329], ["O", 0.0911, 0.3322, 0.5548], ["O", 0.7771, 0.3326, 0.4982], ["O", 0.8782, 0.4958, 0.8634], ["O", 0.6295, 0.5266, 0.4547], ["O", 0.8599, 0.2961, 0.0687], ["O", 0.9288, 0.6817, 0.9426], ["O", 0.7007, 0.7133, 0.3146], ["O", 0.8846, 0.0767, 0.2913], ["O", 0.467, 0.6092, 0.0087], ["Zn", 0.5592, 0.4738, 0.3183], ["Al", 0.1683, 0.8489, 0.6326], ["O", 0.4958, 0.7796, 0.226], ["Zn", 0.3018, 0.5156, 0.3057], ["Al", 0.6478, 0.6751, 0.4886], ["Zn", 0.3928, 0.6982, 0.127], ["O", 0.3285, 0.4115, 0.011], ["O", 0.3287, 0.3259, 0.6438], ["O", 0.6976, 0.9115, 0.5047], ["Zn", 0.5371, 0.3478, 0.8524], ["Zn", 0.5466, 0.8588, 0.8855], ["O", 0.9091, 0.7588, 0.7132], ["O", 0.8952, 0.9444, 0.1018], ["O", 0.477, 0.9182, 0.6155], ["O", 0.7014, 0.6654, 0.8656], ["O", 0.6698, 0.1385, 0.3985], ["O", 0.7829, 0.7236, 0.1082], ["O", 0.501, 0.7357, 0.4789], ["Zn", 0.8905, 0.4465, 0.4346], ["Zn", 0.7709, 0.8079, 0.7859], ["Al", 0.728, 0.356, 0.0092], ["Al", 0.7651, 0.8382, 0.395], ["O", 0.6206, 0.8702, 0.0463], ["O", 0.5002, 0.0215, 0.9391], ["Zn", 0.6629, 0.1344, 0.8026], ["O", 0.5477, 0.3094, 0.5331], ["Al", 0.6314, 0.9671, 0.6234], ["O", 0.9016, 0.8253, 0.3239], ["Al", 0.0081, 0.218, 0.6206], ["Al", 0.9308, 0.7999, 0.0427], ["Al", 0.4206, 0.774, 0.3593], ["Al", 0.7229, 0.07, 0.2722], ["O", 0.8731, 0.5376, 0.2938], ["O", 0.1473, 0.5314, 0.241], ["O", 0.1502, 0.3076, 0.9482], ["O", 0.7403, 0.0763, 0.9431], ["O", 0.5253, 0.5066, 0.8067], ["Al", 0.8787, 0.0161, 0.9634], ["O", 0.3776, 0.1835, 0.0585], ["Zn", 0.1919, 0.6643, 0.4771], ["O", 0.2322, 0.954, 0.5428], ["Al", 0.6591, 0.411, 0.5463], ["Al", 0.8586, 0.6836, 0.2479], ["Zn", 0.51, 0.2302, 0.1575]]}, "structure_after_r2scan": {"lattice_angstrom": [[11.278, -0.279, 0.072], [-0.279, 11.795, -0.05], [0.072, -0.05, 11.489]], "sites_fractional": [["Al", 0.4667, 0.7618, 0.64], ["O", 0.6995, 0.9182, 0.2757], ["O", 0.6583, 0.9125, 0.7644], ["Zn", 0.8709, 0.4231, 0.1844], ["Al", 0.6277, 0.0195, 0.0311], ["Al", 0.9295, 0.6903, 0.5798], ["O", 0.5648, 0.3613, 0.0325], ["Al", 0.5231, 0.2081, 0.4043], ["O", 0.1954, 0.5283, 0.5876], ["O", 0.7996, 0.7152, 0.5038], ["O", 0.6262, 0.101, 0.1597], ["O", 0.0015, 0.0959, 0.9215], ["Al", 0.0145, 0.804, 0.8336], ["O", 0.9104, 0.16, 0.512], ["Al", 0.7871, 0.6168, 0.9787], ["O", 0.6889, 0.1156, 0.6449], ["Al", 0.3614, 0.058, 0.9741], ["O", 0.0968, 0.4762, 0.7839], ["O", 0.3067, 0.6769, 0.3615], ["O", 0.0802, 0.8494, 0.9899], ["O", 0.3174, 0.9587, 0.0902], ["Al", 0.2134, 0.6129, 0.7209], ["Zn", 0.106, 0.3806, 0.258], ["O", 0.2966, 0.5558, 0.8318], ["O", 0.4309, 0.1254, 0.525], ["O", 0.2705, 0.38, 0.3911], ["O", 0.9906, 0.7059, 0.1614], ["O", 0.2511, 0.065, 0.8783], ["Zn", 0.3906, 0.0031, 0.2319], ["Al", 0.1156, 0.0538, 0.8141], ["O", 0.7112, 0.4642, 0.6799], ["O", 0.4569, 0.7457, 0.8018], ["Zn", 0.2588, 0.2211, 0.3205], ["Al", 0.1813, 0.8743, 0.1027], ["Al", 0.6443, 0.58, 0.7503], ["O", 0.9592, 0.3216, 0.323], ["Al", 0.2012, 0.4528, 0.9124], ["Al", 0.0119, 0.5741, 0.876], ["O", 0.7503, 0.5002, 0.0674], ["O", 0.0737, 0.7545, 0.5422], ["Al", 0.3874, 0.9822, 0.5178], ["O", 0.7163, 0.3106, 0.8628], ["O", 0.104, 0.908, 0.7534], ["Al", 0.7556, 0.1816, 0.5216], ["Al", 0.6523, 0.8007, 0.1815], ["Al", 0.4399, 0.2372, 0.6332], ["O", 0.9252, 0.3285, 0.6994], ["O", 0.5019, 0.2144, 0.7693], ["Al", 0.436, 0.6123, 0.8657], ["O", 0.2308, 0.7342, 0.1202], ["Al", 0.2582, 0.2783, 0.0438], ["O", 0.1854, 0.2664, 0.1764], ["Al", 0.239, 0.3858, 0.5406], ["O", 0.8855, 0.8772, 0.8951], ["O", 0.5997, 0.6699, 0.6425], ["O", 0.5723, 0.3083, 0.2926], ["O", 0.9498, 0.5389, 0.5684], ["Zn", 0.1632, 0.9786, 0.3909], ["O", 0.0844, 0.1313, 0.6958], ["Al", 0.8111, 0.3935, 0.7711], ["O", 0.1185, 0.1332, 0.3811], ["Al", 0.1153, 0.6267, 0.1287], ["O", 0.3924, 0.9197, 0.3751], ["O", 0.291, 0.737, 0.6423], ["O", 0.4486, 0.5072, 0.2138], ["Al", 0.9528, 0.9498, 0.2417], ["Al", 0.0353, 0.4436, 0.6458], ["O", 0.41, 0.1509, 0.3001], ["Al", 0.9743, 0.1798, 0.3703], ["Al", 0.4631, 0.4711, 0.0679], ["O", 0.1051, 0.5417, 0.9985], ["O", 0.1036, 0.6848, 0.7968], ["Zn", 0.9906, 0.2496, 0.9786], ["O", 0.1107, 0.9355, 0.2331], ["O", 0.0894, 0.3337, 0.5555], ["O", 0.7751, 0.3313, 0.4992], ["O", 0.8704, 0.498, 0.8635], ["O", 0.6285, 0.5206, 0.455], ["O", 0.8587, 0.3068, 0.0667], ["O", 0.9303, 0.682, 0.9453], ["O", 0.7007, 0.7132, 0.3182], ["O", 0.8827, 0.0785, 0.2893], ["O", 0.469, 0.611, 0.0121], ["Zn", 0.5678, 0.464, 0.3139], ["Al", 0.1707, 0.8428, 0.6324], ["O", 0.4987, 0.7729, 0.2235], ["Zn", 0.3048, 0.521, 0.3028], ["Al", 0.6466, 0.6663, 0.486], ["Zn", 0.391, 0.7044, 0.12], ["O", 0.3284, 0.4145, 0.0081], ["O", 0.3263, 0.3272, 0.6397], ["O", 0.7221, 0.9255, 0.5107], ["Zn", 0.5242, 0.3467, 0.8559], ["Zn", 0.5475, 0.8606, 0.8869], ["O", 0.9104, 0.7471, 0.7172], ["O", 0.8964, 0.9416, 0.102], ["O", 0.483, 0.9158, 0.6141], ["O", 0.6989, 0.6632, 0.8654], ["O", 0.6635, 0.1348, 0.4027], ["O", 0.7798, 0.7257, 0.1091], ["O", 0.5083, 0.7377, 0.4788], ["Zn", 0.8921, 0.4443, 0.4312], ["Zn", 0.7714, 0.8043, 0.7813], ["Al", 0.7275, 0.3636, 0.0075], ["Al", 0.7672, 0.8397, 0.4002], ["O", 0.6198, 0.8721, 0.0465], ["O", 0.5071, 0.0259, 0.935], ["Zn", 0.6511, 0.1394, 0.8126], ["O", 0.5433, 0.3054, 0.532], ["Al", 0.6406, 0.9685, 0.6266], ["O", 0.9039, 0.8303, 0.3238], ["Al", 0.0046, 0.2197, 0.6228], ["Al", 0.9311, 0.7997, 0.0456], ["Al", 0.4278, 0.7747, 0.3594], ["Al", 0.7178, 0.0646, 0.2785], ["O", 0.8695, 0.5403, 0.2959], ["O", 0.1465, 0.5332, 0.2388], ["O", 0.1466, 0.3097, 0.9429], ["O", 0.746, 0.0755, 0.945], ["O", 0.5237, 0.5033, 0.8133], ["Al", 0.8803, 0.0091, 0.9627], ["O", 0.378, 0.1894, 0.0492], ["Zn", 0.1939, 0.661, 0.4784], ["O", 0.2339, 0.9465, 0.5378], ["Al", 0.6573, 0.4084, 0.5453], ["Al", 0.8556, 0.6849, 0.2518], ["Zn", 0.5102, 0.2299, 0.1563]]}, "run_times": ["r²SCAN and HSE06 on the channel's crystal in our DFT code (8 atoms): 8 s on 16 vCPUs (Intel Xeon).", "melt and quench of the insulator on the channel with PET-MAD, 10 runs (300 atoms): 1,037 to 1,788 s each on 16 vCPUs (AMD EPYC, Intel Xeon).", "r²SCAN relaxation of the stack in our DFT code, 10 runs (396 atoms): 313 to 825 s each on 16 vCPUs (Intel Xeon).", "melt, quench and vibrations of the glass with PET-MAD, on its energy's gradient, 6 runs (127 atoms): 3,914 to 4,303 s each on 4 vCPUs (AMD EPYC).", "r²SCAN relaxation of the glass in our DFT code, 6 runs (127 atoms): 109 to 263 s each on 16 vCPUs (AMD EPYC, Intel Xeon).", "levels of the glass in our DFT code, once with HSE06 and twice with dielectric-dependent PBE0, 6 runs (127 atoms): 219 to 488 s each on 16 vCPUs (AMD EPYC, Intel Xeon)."]}